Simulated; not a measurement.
{"formula": "TaNb4W4", "space_group": "I4/mmm", "property": "electric field gradients and quadrupole couplings", "method": {"name": "r²SCAN", "program": "dft", "known_error": "In our tests on 74 crystals, 83 quadrupole couplings of various elements lay typically 10% from the measured ones, and within 25% four times in five, though small ones can be far off."}, "notes": ["The gradients are for atoms at rest. Vzz is the tensor's principal value of largest size. A coupling is the size of eQVzz/h, for the isotope's tabulated quadrupole moment Q (Stone, IAEA, INDC(NDS)-0833, 2021).", "Spin–orbit coupling is left out, which can move the gradients at and beside Ta and W. In our tests it moved some heavy elements' by next to nothing, and Bi's in Bi₂Se₃ by over half.", "We haven't compared a gradient at W with measurement, so the known error doesn't cover it."], "caution": "Some of these results are doubtful; see the notes after them.", "structure": {"cell": {"a": 9.736, "c": 3.216}, "sites": [["Ta", "2a", 0, 0, 0], ["Nb", "8i", 0.3274, 0, 0], ["W", "8h", 0.3313, 0.3313, 0]], "relaxed_in": "r²SCAN", "starting_structure": "a calculated one from the Alexandria database"}, "values": {"sites": {"Ta": {"Vzz_1e21_V_per_m2": -0.92, "asymmetry": 0.0, "isotope": "181Ta", "quadrupole_coupling_size_MHz": 70.2, "highest_NQR_line_MHz": 15.1}, "Nb": {"Vzz_1e21_V_per_m2": -1.11, "asymmetry": 0.21, "Vzz_axis": "at right angles to c", "isotope": "93Nb", "quadrupole_coupling_size_MHz": 8.6, "highest_NQR_line_MHz": 1.43}, "W": {"Vzz_1e21_V_per_m2": 6.61, "asymmetry": 0.7}}}, "ground_state": {"method": "r²SCAN", "program": "dft", "energy_above_hull_meV_per_atom": 9, "magnetic_order": "none"}, "notes_on_the_results": {"notes": ["At Nb, a coarser mesh of k-points changes the gradient by 16%.", "By Löwdin's projections, Nb's d orbitals hold 4.37 electrons, and dxy + dx²−y² − (dxz + dyz)/2 − dz² is +0.01, with z along the axis of Vzz. These counts move charge from anions to cations, so they compare only between sites with like neighbours, and to about 0.03 electron. A positive imbalance makes Vzz more positive, but uneven p orbitals, which aren't counted, often outweigh it.", "At Ta and W, a coarser mesh of k-points may change the gradient by up to a quarter, or by 0.04 × 10²¹ V/m² where it is small."]}, "run_times": {"this_property": ["r²SCAN single point with electric field gradients (9 atoms, 2,592 k-points): 17 s on 16 vCPUs (AMD EPYC).", "r²SCAN single point with electric field gradients (9 atoms, 1,280 k-points): 22 s on 4 vCPUs (AMD EPYC).", "r²SCAN single point (9 atoms, 648 k-points): 22 s on 4 vCPUs (AMD EPYC).", "Together these used 7.5 vCPU-minutes."]}}